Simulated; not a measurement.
{"formula": "YMgPt2Zn2", "space_group": "P-3m1", "property": "electric field gradients and quadrupole couplings", "method": {"name": "r²SCAN", "program": "dft", "known_error": "These runs use's own PAW data, which differ from the ground state's."}, "notes": ["The gradients are for atoms at rest. Vzz is the tensor's principal value of largest size. A coupling is the size of eQVzz/h, for the isotope's tabulated quadrupole moment Q (Stone, IAEA, INDC(NDS)-0833, 2021).", "Spin–orbit coupling is left out, which can move the gradients at and beside Pt. In our tests it moved some heavy elements' by next to nothing, and Bi's in Bi₂Se₃ by over half.", "We haven't compared a gradient at Pt with measurement, so the known error doesn't cover it."], "caution": "Some of these results are doubtful; see the notes after them.", "values": {"sites": {"Y": {"Vzz_1e21_V_per_m2": -3.91, "asymmetry": 0.0}, "Mg": {"Vzz_1e21_V_per_m2": 0.28, "asymmetry": 0.0, "isotope": "25Mg", "quadrupole_coupling_size_MHz": 1.36, "highest_NQR_line_MHz": 0.409}, "Pt": {"Vzz_1e21_V_per_m2": 21.0, "asymmetry": 0.0, "Vzz_axis": "along c (towards a neighbouring Zn)"}, "Zn": {"Vzz_1e21_V_per_m2": 7.56, "asymmetry": 0.0, "isotope": "67Zn", "quadrupole_coupling_size_MHz": 22.3, "highest_NQR_line_MHz": 6.69}}}, "structure": {"cell": {"a": 4.365, "c": 6.509}, "sites": [["Y", "1a", 0, 0, 0], ["Mg", "1b", 0, 0, 0.5], ["Pt", "2d", "1/3", "2/3", 0.2788], ["Zn", "2d", "1/3", "2/3", 0.6993]], "relaxed_in": "r²SCAN", "starting_structure": "a calculated one from the Alexandria database"}, "ground_state": {"method": "r²SCAN", "program": "dft", "energy_above_hull_meV_per_atom": 7, "magnetic_order": "none"}, "notes_on_the_results": {"notes": ["By Löwdin's projections in the DFT code, Pt's d orbitals hold 9.32 electrons, and dxy + dx²−y² − (dxz + dyz)/2 − dz² is −0.04, with z along the axis of Vzz. These counts move charge from anions to cations, so they compare only between sites with like neighbours, and to about 0.03 electron. A positive imbalance makes Vzz more positive, but uneven p orbitals, which aren't counted, often outweigh it.", "The gradient at Pt is what is left of large parts that cancel.", "At Y, Mg and Zn, a coarser mesh of k-points may change the gradient by up to a quarter, or by 0.04 × 10²¹ V/m² where it is small."]}, "run_times": {"this_property": ["r²SCAN single point with electric field gradients (6 atoms, 4,500 k-points): 68 s on 4 vCPUs (Intel Xeon).", "r²SCAN single point with electric field gradients on a coarser k-mesh as a check (6 atoms, 2,250 k-points): 62 s on 4 vCPUs (Intel Xeon).", "r²SCAN single point (6 atoms, 972 k-points): 19 s on 4 vCPUs (AMD EPYC).", "Together these used 9.9 vCPU-minutes."]}}